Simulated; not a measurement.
{"formula": "MgSe", "space_group": "F-43m", "property": "refractive index and optical absorption", "method": {"name": "r²SCAN+rVV10 by independent particles, moved to HSE06's gap, without excitons, local fields, phonons or spin–orbit coupling", "program": "dft", "known_error": "In our tests on 54 crystals with direct gaps over 1.2 eV, it missed the refractive index measured below the gap by 3% on average, while Abbe numbers were about a quarter too high, and absorption near the edge was often only half the measured."}, "notes": ["The onsets share the error of HSE06's gap. In our tests on 150 semiconductors to which it gave 1 to 4 eV, HSE06 missed the measured gap by 0.3 eV on average, and was up to about 1 eV too narrow in ionic ones.", "The remaining notes are on the crystal's structure and ground state.", "The gap in r²SCAN+rVV10 is typically 20 to 30% too narrow, by our tests."], "caution": "Some of these results are doubtful; see the notes after them.", "values": {"refractive_index_at_long_wavelengths": 2.09, "electronic_permittivity": 4.36, "refractive_index_at_589_nm": 2.17, "abbe_number": 19, "onset_of_direct_absorption_at_1_per_μm_eV": 3.68, "onset_above_band_gap_eV": 0.02, "onset_of_direct_absorption_at_10_per_μm_eV": 4.74, "direct_absorption_at_589_nm_per_μm": 0, "efficiency_of_an_ideal_solar_cell_0.5_μm_thick_by_direct_absorption_percent": 0.6}, "measured": ["Measured on MgSe (rock salt, Fm-3m): electronic permittivity 5.9.", "Measured on MgSe (rock-salt, Fm-3m): electronic permittivity 5.95.", "Measured on MgSe (rock salt, Fm-3m): refractive index 2.44 (at 589 nm).", "Measured on MgSe (phase not stated): refractive index 2.42 (at 589 nm)."], "structure": {"cell": {"a": 5.929}, "sites": [["Mg", "4a", 0, 0, 0], ["Se", "4c", 0.25, 0.25, 0.25]], "relaxed_in": "r²SCAN+rVV10", "starting_structure": "a calculated one from the Open Quantum Materials Database"}, "ground_state": {"method": "r²SCAN+rVV10", "program": "dft", "energy_above_hull_meV_per_atom": 24, "magnetic_order": "none"}, "notes_on_the_results": {"notes": ["Every transition is moved up by 0.35 eV, which makes the least direct gap 3.67 eV, as in HSE06. That is also its band gap.", "The transition across r²SCAN+rVV10's least direct gap, at Γ, is allowed: its Kane energy 2|p|²/m is 13 eV, as a mean over polarisations. That is summed over the 3 transitions within about 0.03 eV of the lowest.", "Up to 11 eV, the mean ε₂, smoothed, has peaks of 11 at 6.4 eV and 8.5 at 8.0 eV.", "Spin–orbit coupling, which is left out, narrows the least direct gap by 0.14 eV, and may move the onsets by as much.", "The remaining notes are on the crystal's structure and ground state.", "The crystal lies 24 meV per atom above another structure of this formula, a measured one (COD 9008673) in space group Fm-3m."]}, "run_times": {"this_property": ["HSE06 single point with band energies (2 atoms, 5×5×5 k-mesh, bands at 2 k-points): 8 s on 16 vCPUs (AMD EPYC).", "r²SCAN+rVV10 single point with independent-particle optics, 2 runs (2 atoms, 7×7×7 k-mesh): 4 s (1 k-point for the optics, 5 empty bands) and 5 s (11 empty bands) on 4 vCPUs (AMD EPYC).", "Together these used 2.7 vCPU-minutes."]}}